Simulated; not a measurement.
{"formula": "HfHSeI", "space_group": "R3m", "property": "band gap", "method": {"name": "HSE06, without phonons or spin–orbit coupling, but for the values that name the coupling", "program": "dft", "known_error": "In our tests on 150 semiconductors to which it gave 1 to 4 eV, HSE06 missed the measured gap by 0.3 eV on average, and was up to about 1 eV too narrow in ionic ones."}, "notes": ["HSE06's band edges were sought on its k-mesh, at points where the ground state's bands lie at or near their edges, and where its own levels pointed to a narrower gap. So a place that symmetry doesn't fix is usually taken from those bands, and is only rough.", "The change that spin–orbit coupling makes to the gap is from HSE06 made self-consistent with it.", "In our tests on 16 gaps under 4 eV, HSE06 with the coupling was 0.2 eV narrower than measured on average, and it can be 1 eV narrower in an ionic crystal.", "Coordinates of k are in the reciprocal axes of the conventional cell."], "values": {"band_gap_eV": 2.49, "gap_type": "indirect", "valence_top_at": "near k = (0.02, 0.07, 1.5)", "conduction_bottom_at": "near k = (0.22, 0.01, 0.03)", "least_direct_gap_eV": 2.95, "least_direct_gap_at": "near k = (0.1, 0.1, 0)", "band_gap_with_spin_orbit_eV": 2.33, "least_direct_gap_with_spin_orbit_eV": 2.76}, "structure": {"cell": {"a": 3.66, "c": 21.217}, "sites": [["Hf", "3a", 0, 0, 0], ["H", "3a", 0, 0, 0.3401], ["Se", "3a", 0, 0, 0.5885], ["I", "3a", 0, 0, 0.7665]], "relaxed_in": "r²SCAN+rVV10", "starting_structure": "a calculated one from the Alexandria database"}, "ground_state": {"method": "r²SCAN+rVV10", "program": "dft", "energy_above_hull_meV_per_atom": 0, "band_gap_eV": 2.05, "band_gap_with_spin_orbit_eV": 1.89, "magnetic_order": "none"}, "run_times": {"this_property": ["HSE06 single point with band energies, 2 runs (4 atoms, bands at 4 k-points): 9 s (49 k-points) and 14 s (128 k-points) on 16 vCPUs (AMD EPYC).", "HSE06+SOC single point with band energies (4 atoms, 49 k-points, bands at 4 k-points): 59 s on 16 vCPUs (AMD EPYC).", "Together these used 22 vCPU-minutes."]}}